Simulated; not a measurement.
{"material": "amorphous Zr₆₂La₃₈ oxide", "family": "amorphous high-κ oxides", "design": {"base": "Zr", "second": "La", "second_percent": 38, "third": null, "third_percent": 0, "fourth": null, "fourth_percent": 0, "nitrogen": 0}, "nominal_atomic_percent": {"La": 13.52, "O": 64.41, "Zr": 22.06}, "method": "One cell of this glass, which learned potentials quenched from the melt and DFT then relaxed. One cell's values scatter about the glass's. Springs kept the hot anions from pairing. So fast a quench leaves more disorder than a real glass has, and the composition may really crystallise or unmix. VASP then calculated the cells in r²SCAN+rVV10 at one k-point, without spin. A cell counts as relaxed if no force is over 0.15 eV/Å. A learned potential proposes how the ions follow a strain or a field, and directions in which it slides are pinned. That can leave one cell's modulus a fifth too high. The moduli are Voigt's averages, an upper bound. Neighbours are counted within 1.32 times the cation's usual distance to its three nearest anions, and their means are over the cations. The mean bond length averages each kind of bond's median. The formation energy is from the elements' crystals and molecules, whose runs had their own cutoff and k-meshes, with no correction. The electrons' responses are plain r²SCAN's. The spectrum is of independent electrons on a finer mesh, with the empty bands raised by HSE06's shift. Tauc's line is fitted where α is 30,000 to 200,000 per cm, and no gap is given where it ends well below the cells' lowest transitions. The index is at 633 nm, from ε∞ in a finite field, with that spectrum's dispersion.", "check_against_measurements": {"summary": "Against measurements on dense films and bulk glasses of oxides and oxynitrides, this method's mean error, and its root-mean-square error in a change, were: density 1% low and 5% (45 cases); Young's modulus 18% low and 21% (29 cases); index 1% high and 3% (34 cases); dielectric constant κ 3% low and 37% (76 cases); Tauc gap 13% low and 23% (31 cases, and 1 with no value). Over amorphous materials of all sorts, they were 1% high and 2% for 50 bond lengths, and 1% high and 13% for 53 coordination numbers. No formation energy or thermal conductivity was compared.", "properties": {"density": {"bar": "met", "least_change_taken_as_resolved": "12%"}, "Young's modulus": {"bar": "missed, with an error in a change of 21% (23% among films), against a bar of 11% and 64% for predicting no change", "least_change_taken_as_resolved": "26%"}, "refractive index": {"bar": "missed, with an error in a change of 4.1% among films, against a bar of 3.5% and 19% for predicting no change", "least_change_taken_as_resolved": "7%"}, "dielectric constant κ": {"bar": "missed, with an error in a change of 37% (45% among films), against a bar of 15% and 90% for predicting no change", "least_change_taken_as_resolved": "57%"}, "Tauc gap": {"bar": "missed, with an error in a change of 23%, against a bar of 9% and 39% for predicting no change", "least_change_taken_as_resolved": "26%"}, "mean bond length": {"bar": "missed, with an error in a change of 2.7% among films, against a bar of 2% and 22% for predicting no change", "least_change_taken_as_resolved": "4%"}, "mean coordination number": {"bar": "missed, with an error in a change of 13% (15% among films), against a bar of 10% and 69% for predicting no change", "least_change_taken_as_resolved": "17%"}}}, "known_limit": "In the comparison with measurements, five of nine films with much La or Zr had a calculated κ of 1.6 to 1.8 times the measured one, though two of LaLuO₃ had a third too little. So a rise in κ that comes from adding either may not be real.", "atoms_in_the_cell": {"La": 14, "O": 67, "Zr": 23}, "density_g_per_cm3": 5.876, "youngs_modulus_gpa": 119.657, "mean_coordination": 6.676, "mean_bond_length_angstrom": 2.287, "formation_energy_ev_per_atom": -3.725, "bulk_modulus_gpa": 109.952, "shear_modulus_gpa": 45.372, "failures": [], "structure_from_the_learned_potential": {"cubic_cell_side_angstrom": 11.305, "positions_angstrom": {"La": [[5.741, 10.479, 9.954], [0.732, 3.713, 7.68], [0.228, 8.201, 2.076], [3.62, 7.509, 4.235], [5.973, 5.327, 5.687], [6.96, 2.938, 9.89], [9.048, 8.229, 4.846], [3.244, 2.962, 4.499], [6.892, 2.374, 2.683], [9.379, 0.313, 0.687], [0.577, 5.847, 4.851], [10.211, 3.991, 11.131], [1.88, 10.365, 10.233], [6.632, 9.7, 2.557]], "O": [[8.276, 4.923, 9.295], [5.468, 3.45, 1.117], [3.732, 0.437, 10.136], [3.004, 3.804, 8.112], [10.537, 2.738, 9.14], [4.622, 10.142, 7.564], [0.021, 8.403, 8.874], [5.037, 7.296, 2.188], [4.747, 1.012, 2.602], [8.076, 5.635, 0.99], [4.698, 9.932, 1.13], [3.762, 5.921, 0.412], [6.752, 8.852, 4.66], [1.616, 1.088, 8.495], [4.794, 6.099, 8.317], [10.53, 10.323, 7.373], [6.027, 8.393, 8.574], [10.499, 6.921, 0.192], [8.743, 7.491, 9.339], [6.454, 3.699, 7.341], [10.802, 1.639, 3.556], [1.284, 10.568, 5.801], [11.005, 5.49, 8.844], [5.731, 4.937, 10.295], [8.352, 9.639, 10.793], [8.239, 9.34, 7.131], [1.973, 0.772, 3.708], [11.211, 1.753, 0.393], [0.335, 3.943, 1.843], [2.784, 3.085, 2.037], [7.924, 6.22, 4.72], [3.917, 8.849, 10.119], [3.977, 10.139, 4.602], [9.416, 10.693, 4.743], [10.006, 4.474, 6.359], [2.293, 9.438, 7.843], [1.482, 4.967, 10.793], [0.877, 3.531, 5.246], [3.737, 3.046, 10.385], [1.785, 6.345, 2.746], [10.554, 1.482, 6.578], [4.777, 7.767, 6.26], [6.471, 4.976, 2.962], [5.566, 2.912, 4.797], [6.486, 7.317, 11.139], [2.479, 6.695, 9.015], [8.496, 2.551, 0.344], [2.658, 8.932, 2.415], [10.27, 6.48, 3.365], [0.008, 10.634, 2.176], [1.916, 7.42, 5.968], [3.802, 1.464, 6.487], [0.054, 8.847, 4.408], [1.687, 8.142, 0.098], [5.581, 1.461, 8.494], [8.921, 3.6, 3.524], [2.449, 0.588, 1.083], [10.435, 7.252, 6.549], [3.653, 5.189, 4.741], [8.597, 8.357, 2.09], [6.045, 1.069, 11.302], [6.68, 11.254, 6.267], [7.438, 6.484, 7.23], [8.724, 0.339, 8.625], [10.822, 10.739, 10.057], [7.808, 0.265, 2.37], [8.161, 1.976, 5.712]], "Zr": [[3.577, 1.868, 8.672], [8.507, 7.592, 0.224], [6.259, 9.228, 6.577], [0.628, 8.784, 6.768], [0.039, 10.964, 4.176], [2.074, 4.882, 1.419], [6.683, 6.454, 9.156], [3.193, 10.828, 6.289], [9.299, 5.849, 7.71], [4.275, 1.757, 0.623], [9.406, 9.417, 8.954], [8.744, 0.086, 6.486], [8.517, 5.456, 3.032], [3.751, 8.13, 0.784], [3.891, 8.019, 8.149], [3.657, 5.05, 9.687], [0.933, 1.89, 2.024], [10.819, 0.866, 8.583], [3.303, 10.89, 2.695], [6.135, 1.978, 6.467], [5.847, 5.547, 1.128], [10.006, 2.797, 5.078], [0.681, 6.875, 10.012]]}}, "structure_relaxed_by_dft": {"cubic_cell_side_angstrom": 11.307, "positions_angstrom": {"La": [[5.751, 10.487, 9.937], [0.727, 3.685, 7.691], [0.223, 8.184, 2.083], [3.631, 7.507, 4.222], [5.964, 5.32, 5.709], [6.939, 2.946, 9.901], [9.056, 8.228, 4.839], [3.248, 2.964, 4.491], [6.894, 2.376, 2.668], [9.357, 0.31, 0.681], [0.581, 5.866, 4.895], [10.198, 3.993, 11.125], [1.873, 10.368, 10.268], [6.645, 9.701, 2.543]], "O": [[8.268, 4.934, 9.304], [5.476, 3.447, 1.102], [3.723, 0.443, 10.135], [3.006, 3.811, 8.105], [10.491, 2.739, 9.141], [4.621, 10.122, 7.553], [0.016, 8.393, 8.869], [5.037, 7.292, 2.189], [4.75, 1.025, 2.603], [8.086, 5.634, 0.996], [4.702, 9.93, 1.133], [3.754, 5.915, 0.422], [6.762, 8.868, 4.643], [1.597, 1.151, 8.504], [4.793, 6.11, 8.31], [10.533, 10.335, 7.384], [6.036, 8.4, 8.569], [10.502, 6.905, 0.199], [8.737, 7.49, 9.351], [6.45, 3.7, 7.36], [10.811, 1.633, 3.548], [1.283, 10.579, 5.798], [11.001, 5.478, 8.845], [5.719, 4.953, 10.296], [8.325, 9.649, 10.785], [8.254, 9.329, 7.121], [1.975, 0.771, 3.695], [11.219, 1.733, 0.37], [0.325, 3.938, 1.841], [2.783, 3.085, 2.014], [7.909, 6.227, 4.723], [3.919, 8.843, 10.117], [3.984, 10.137, 4.592], [9.441, 10.694, 4.761], [10.013, 4.486, 6.346], [2.285, 9.473, 7.861], [1.489, 4.961, 10.779], [0.88, 3.526, 5.249], [3.768, 3.049, 10.375], [1.783, 6.346, 2.762], [10.549, 1.497, 6.603], [4.792, 7.755, 6.246], [6.474, 4.969, 2.959], [5.565, 2.918, 4.809], [6.484, 7.321, 11.154], [2.473, 6.709, 9.013], [8.486, 2.549, 0.355], [2.667, 8.935, 2.402], [10.269, 6.467, 3.386], [0.001, 10.617, 2.158], [1.935, 7.453, 5.992], [3.803, 1.459, 6.487], [0.07, 8.842, 4.407], [1.688, 8.137, 0.094], [5.588, 1.448, 8.497], [8.918, 3.595, 3.542], [2.454, 0.579, 1.081], [10.443, 7.252, 6.553], [3.638, 5.188, 4.745], [8.636, 8.389, 2.072], [6.055, 1.059, 0.007], [6.683, 11.247, 6.272], [7.441, 6.494, 7.231], [8.712, 0.332, 8.634], [10.821, 10.723, 10.062], [7.811, 0.269, 2.371], [8.162, 1.976, 5.725]], "Zr": [[3.575, 1.873, 8.67], [8.512, 7.588, 0.219], [6.269, 9.222, 6.568], [0.628, 8.802, 6.78], [0.054, 10.954, 4.16], [2.058, 4.884, 1.42], [6.678, 6.462, 9.157], [3.195, 10.829, 6.285], [9.298, 5.84, 7.706], [4.276, 1.755, 0.616], [9.401, 9.414, 8.951], [8.75, 0.089, 6.496], [8.522, 5.447, 3.044], [3.752, 8.125, 0.773], [3.888, 8.03, 8.139], [3.647, 5.058, 9.678], [0.93, 1.888, 2.01], [10.809, 0.869, 8.611], [3.32, 10.886, 2.697], [6.15, 1.971, 6.47], [5.846, 5.547, 1.133], [10.029, 2.794, 5.077], [0.681, 6.867, 10.008]]}}, "run_times": ["melt and quench on the learned potential PET-MAD-S 1.6, 6 runs (101 to 104 atoms): 5,806 to 8,698 s each on 4 vCPUs (AMD EPYC).", "r²SCAN+rVV10 relaxation in VASP, 6 runs (101 to 104 atoms): 322 to 5,520 s each on 16 vCPUs (AMD EPYC, Intel Xeon).", "r²SCAN response to a field in VASP, 4 runs (101 to 104 atoms): 2,174 to 5,664 s each on 16 vCPUs (AMD EPYC, Intel Xeon).", "r²SCAN+rVV10 force constants in VASP, 4 runs (101 to 104 atoms): 860 to 1,287 s each on 16 vCPUs (AMD EPYC, Intel Xeon).", "r²SCAN+rVV10 elastic constants in VASP, 6 runs (101 to 104 atoms): 1,189 to 2,270 s each on 16 vCPUs (AMD EPYC, Intel Xeon).", "HSE06 levels in VASP, 4 runs (101 to 104 atoms): 405 to 517 s each on 16 vCPUs (AMD EPYC, Intel Xeon).", "r²SCAN optical spectrum in VASP, 4 runs (101 to 104 atoms): 870 to 1,701 s each on 16 vCPUs (AMD EPYC, Intel Xeon)."]}